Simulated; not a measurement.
{"formula": "Ac6BiO12", "space_group": "R-3", "property": "plasma frequency and Fermi velocity", "method": {"name": "r²SCAN", "program": "The DFT code and BoltzTraP2 26.3.1", "known_error": "In our tests on 28 metals, its plasma frequencies missed the measured ones by 13% in the median and were mostly too high, most of all in the magnets Fe and FeSn, at 1.7 and 2.6 times the measured."}, "notes": ["BoltzTraP2 interpolated the bands from 342 irreducible k-points. The sums over the Fermi surface are at 300 K, without spin–orbit coupling. The plasma frequency is Drude's, unscreened. All electrons are taken to have one mean free path λ, which isn't calculated. Correlations that make electrons heavier are left out.", "These are the figures of the magnetic order that is given, and can change much with that order.", "The remaining notes are on the crystal's structure and ground state.", "r²SCAN can give a metal moments that are too large, or that the real one lacks, and can choose the wrong order."], "caution": "The crystal's structure or ground state is in some doubt; see the notes after the results.", "structure": {"cell": {"a": 10.779, "c": 10.305}, "sites": [["Bi", "3a", 0, 0, 0], ["Ac", "18f", 0.0508, 0.2575, 0.6537], ["O", "18f", 0.0391, 0.2279, 0.4047], ["O", "18f", 0.043, 0.1887, 0.8931]], "relaxed_in": "r²SCAN", "starting_structure": "a calculated one from the Alexandria database"}, "values": {"plasma_frequency_eV": 0.68, "rms_fermi_velocity_1e5_m_per_s": 0.69, "resistivity_times_mean_free_path_1e-16_ohm_m2": 82.6, "lowest_plasma_frequency_eV": 0.39, "highest_plasma_frequency_eV": 0.78, "resistivity_times_mean_free_path_along_best_axis_1e-16_ohm_m2": 63.4, "resistivity_times_mean_free_path_along_worst_axis_1e-16_ohm_m2": 210, "spin_polarisation_of_current_percent": -100}, "ground_state": {"method": "r²SCAN", "program": "dft", "energy_above_hull_meV_per_atom": 41, "magnetic_order": "ferromagnetic"}, "notes_on_the_results": {"notes": ["The plasma frequency is 0.78 eV in the ab plane and 0.39 along c, with a root mean square of 0.68.", "The resistivity times λ is 63.4 × 10⁻¹⁶ Ω m² in the ab plane and 210 along c, with a harmonic mean of 82.6.", "The mean plasma frequency is 0.02 eV for the majority spin and 0.68 eV for the minority spin, which add in squares. In these sums the two spins have 0.00 and 0.66 states per eV and atom. With one relaxation time, the current's spin polarisation is 100%, in favour of the minority spin.", "The remaining notes are on the crystal's structure and ground state.", "The ground state's Fermi level lies less than 0.1 eV below a gap of about 2.1 eV, with 1 hole between them for every 19 atoms. The crystal's carriers and moments are those of holes in its anions' p bands. A functional without exact exchange spreads such holes too far, and so can a hybrid on the same symmetric structure. A real crystal would probably trap them, on single anions or in bonds between two, and not be a magnetic metal."]}, "run_times": {"this_property": ["r²SCAN single point with band energies, 5 runs (19 atoms, 275 k-points, spin-polarised): from 1.9 min (bands at 120 k-points) to 4.5 min (bands at 320 k-points) on 16 vCPUs (Intel Xeon), summing to 15 min.", "BoltzTraP2, band interpolation and Boltzmann transport, 3 runs (19 atoms, 16 bands): from 3 s (46 irreducible k-points) to 3 s (342 irreducible k-points) on 4 vCPUs (AMD EPYC), summing to 9 s.", "Together these used 4.1 vCPU-hours."]}}